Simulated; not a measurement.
{"formula": "Ti2IBrCl2", "space_group": "Pmn2_1", "property": "altermagnetism and spin splitting", "method": {"name": "r²SCAN+U+rVV10 (U = 1.4 eV on Ti)", "program": "dft", "known_error": "Its classing of a given order agreed with a second analysis for all 137 antiferromagnets in our tests, so it is as sure as the calculated order and structure."}, "notes": ["These values belong to the calculated collinear order, which may well not be the real one, and another order would have others.", "The values leave out spin–orbit coupling.", "The remaining notes are on the crystal's structure and ground state.", "In our tests on five chlorides and bromides, the gap in r²SCAN with a U was up to 1.5 eV too narrow.", "r²SCAN+U+rVV10 can choose the wrong magnetic order, or give one to a crystal that really has none."], "caution": "The crystal's structure or ground state is in some doubt; see the notes after the results.", "values": {"is_altermagnet": false, "largest_spin_moment_within_a_sphere_μB": 1.57, "best_other_order_less_best_altermagnet_meV_per_magnetic_atom": -41}, "structure": {"cell": {"a": 3.887, "b": 6.658, "c": 13.015}, "sites": [["Ti", "2a", 0, -0.1167, -0.0021], ["Ti", "2a", 0, 0.6121, 0.5], ["I", "2a", 0, 0.9515, 0.639], ["Br", "2a", 0, 0.2813, 0.3785], ["Cl", "2a", 0, 0.219, 0.9003], ["Cl", "2a", 0, 0.5546, 0.0996]], "relaxed_in": "r²SCAN+U+rVV10 (U = 1.4 eV on Ti)", "starting_structure": "a calculated one from the Open Quantum Materials Database"}, "ground_state": {"method": "r²SCAN+U+rVV10", "program": "dft", "energy_above_hull_meV_per_atom": 23, "magnetic_order": "antiferromagnetic"}, "notes_on_the_results": {"notes": ["In the calculated order, spins are opposed in half of the Ti1–Ti2 pairs at 3.83 Å and in half at 3.88 Å. An element's sites are numbered as they come in the structure. The real crystal's pattern can be another.", "It isn't an altermagnet, since a translation takes one spin's atoms to the other's, which makes the two spins' bands the same at every k-point. Of the orders that were searched, the best altermagnet lies 41 meV per Ti higher. That compares the best order of each sort on the structure and k-points of the search's rougher runs, and so leaves out what each gains by relaxing.", "The remaining notes are on the crystal's structure and ground state.", "The crystal's relaxation moved far from the starting structure.", "In its magnetic order, a distortion strains the crystal by up to 0.2% and shifts atoms by up to 0.02 Å, which is averaged out in the structure that is given."]}}